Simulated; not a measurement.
{"formula": "W3Al2GeSi3", "space_group": "C2", "property": "electric field gradients and quadrupole couplings", "method": {"name": "r²SCAN", "program": "dft", "known_error": "In our tests on 74 crystals, 83 quadrupole couplings of various elements lay typically 10% from the measured ones, and within 25% four times in five, though small ones can be far off."}, "notes": ["The gradients are for atoms at rest. Vzz is the tensor's principal value of largest size. A coupling is the size of eQVzz/h, for the isotope's tabulated quadrupole moment Q (Stone, IAEA, INDC(NDS)-0833, 2021). A site's number counts its element's sites in the structure's order.", "Spin–orbit coupling is left out, which can move the gradients at and beside W. In our tests it moved some heavy elements' by next to nothing, and Bi's in Bi₂Se₃ by over half.", "We haven't compared a gradient at W1 and W2 with measurement, so the known error doesn't cover it."], "caution": "Some of these results are doubtful; see the notes after them.", "structure": {"cell": {"a": 4.72, "b": 8.193, "c": 6.591, "beta": 90.09}, "sites": [["W", "2a", 0, 0, 0], ["W", "4c", 0.2479, 0.2476, 0.673], ["Al", "4c", 0.2424, 0.4161, 0.3361], ["Ge", "2a", 0, 0.6596, 0], ["Si", "2a", 0, 0.3412, 0], ["Si", "4c", 0.2517, 0.0802, 0.3379]], "relaxed_in": "r²SCAN", "starting_structure": "a calculated one, made by putting other elements into a structure from the Materials Project or the Crystallography Open Database and relaxing it with the learned potential PET-OMat"}, "values": {"sites": {"W1": {"Vzz_1e21_V_per_m2": -11.6, "asymmetry": 0.75}, "W2": {"Vzz_1e21_V_per_m2": -13.9, "asymmetry": 0.34}, "Al": {"Vzz_1e21_V_per_m2": -1.68, "asymmetry": 0.27, "Vzz_axis": "at 73° to its shortest bond (to Si)", "isotope": "27Al", "quadrupole_coupling_size_MHz": 5.95, "highest_NQR_line_MHz": 1.76}, "Ge": {"Vzz_1e21_V_per_m2": -8.15, "asymmetry": 0.47, "isotope": "73Ge", "quadrupole_coupling_size_MHz": 38.6, "highest_NQR_line_MHz": 6.32}, "Si1": {"Vzz_1e21_V_per_m2": -2.52, "asymmetry": 0.5}, "Si2": {"Vzz_1e21_V_per_m2": -1.99, "asymmetry": 0.99}}}, "ground_state": {"method": "r²SCAN", "program": "dft", "energy_above_hull_meV_per_atom": 34, "magnetic_order": "none"}, "notes_on_the_results": {"notes": ["By Löwdin's projections, Al's p orbital along the axis of Vzz holds 0.81 electrons, and the two across it 0.72 each on average. These counts move charge from anions to cations, so they compare only between sites with like neighbours, and to about 0.03 electron. In our tests an imbalance of under 0.2 electron followed the gradient poorly.", "At W1, W2, Ge, Si1 and Si2, a coarser mesh of k-points may change the gradient by up to a quarter, or by 0.04 × 10²¹ V/m² where it is small.", "Where the asymmetry is near 1, Vzz's sign and axis say little."]}, "run_times": {"this_property": ["r²SCAN single point with electric field gradients, 2 runs (9 atoms): 22 s (1,512 k-points) and 41 s (3,000 k-points) on 16 vCPUs (AMD EPYC).", "r²SCAN single point (9 atoms, 648 k-points): 14 s on 16 vCPUs (AMD EPYC).", "Together these used 21 vCPU-minutes."]}}